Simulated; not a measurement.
{"formula": "Be2GeSiN4", "space_group": "I-4", "property": "quasiparticle band gap", "method": {"name": "G₀W₀ from r²SCAN, without phonons or spin–orbit coupling, but for the values that name the coupling", "program": "dft", "known_error": "In our tests on 44 semiconductors without heavy atoms, none an oxide, G₀W₀ from r²SCAN missed the measured band gap by 0.15 eV on average, and was more often too wide."}, "notes": ["Those differ slightly, which adds to the error of any difference between the runs, and can by itself fail a check.", "For the gap with spin–orbit coupling, each band edge is moved as the coupling moves it in r²SCAN.", "Excitons absorb light below this gap: by some tens of meV in a covalent semiconductor, by up to several tenths of an eV in an oxide, and by 1 to 4 eV where molecular ions or separate groups, such as NO₂⁻ or VO₄³⁻, hold them.", "The DFT code gives the quasiparticle levels, and our own scripts extrapolate them in plane waves and k-points and interpolate them onto a denser mesh of k-points.", "Coordinates of k are in the reciprocal axes of the conventional cell."], "structure": {"cell": {"a": 4.115, "c": 8.267}, "sites": [["Be", "2a", 0, 0, 0], ["Be", "2c", 0, 0.5, 0.25], ["Ge", "2b", 0, 0, 0.5], ["Si", "2d", 0, 0.5, 0.75], ["N", "8g", 0.2377, 0.2441, 0.8704]], "relaxed_in": "r²SCAN", "starting_structure": "a calculated one from the Open Quantum Materials Database"}, "values": {"band_gap_eV": 5.41, "gap_type": "indirect", "valence_top_at": "Γ", "conduction_bottom_at": "zone-boundary point k = (0, 0, 1)", "least_direct_gap_eV": 5.51, "least_direct_gap_at": "Γ", "numerical_error_eV": 0.07, "quasiparticle_weight_at_valence_top": 0.81, "quasiparticle_weight_at_conduction_bottom": 0.85, "gap_between_the_same_states_in_r²SCAN_eV": 4.05, "gap_between_the_same_states_with_bare_exchange_eV": 11.8, "band_gap_with_spin_orbit_eV": 5.39, "least_direct_gap_with_spin_orbit_eV": 5.5}, "ground_state": {"method": "r²SCAN", "program": "dft", "energy_above_hull_meV_per_atom": 7, "band_gap_eV": 4.05, "magnetic_order": "none"}, "notes_on_the_results": {"notes": ["On 128 k-points, with the screening and the empty bands cut off at 100 eV, G₀W₀'s gap is an unconverged 4.88 eV. Extrapolating the mesh, from 32 and 128 points, changes that by 0.00 eV. Extrapolating the basis, by runs with harder PAW files and cutoffs of up to 400 eV on a coarser mesh, and by a remainder that is fitted to higher cutoffs in small cells, changes it by +0.53 eV. The numerical error is about ±0.07 eV, mostly from the basis.", "Spin–orbit coupling changes r²SCAN's gap by under 0.02 eV."]}, "run_times": {"this_property": ["G₀W₀@r²SCAN quasiparticle energies with their ground state, 3 runs (8 atoms, 180 bands, 100 eV screening cutoff): from 5 s (32 k-points) to 18 s (128 k-points) on 4 vCPUs, summing to 29 s.", "G₀W₀@r²SCAN quasiparticle energies with their ground state, 3 runs (8 atoms, 2×2×2 k-mesh): from 34 s (360 bands, 165 eV screening cutoff) to 6.1 min (1,294 bands, 400 eV screening cutoff) on 4 vCPUs (Intel Xeon), summing to 8.1 min.", "r²SCAN single point with band energies (8 atoms, 128 k-points, bands at 18 k-points): 5 s on 4 vCPUs (Intel Xeon 6975P-C).", "r²SCAN+SOC single point with band energies (8 atoms, 128 k-points, with a search for the band edges over many further k-points): 18 s on 4 vCPUs (Intel Xeon 6975P-C).", "Together these used 36 vCPU-minutes."]}}